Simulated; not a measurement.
{"formula": "YBi2", "space_group": "I4/mcm", "property": "electric field gradients and quadrupole couplings", "method": {"name": "r²SCAN+rVV10", "program": "dft", "known_error": "In our tests on 74 crystals, 83 quadrupole couplings of various elements lay typically 10% from the measured ones, and within 25% four times in five, though small ones can be far off."}, "notes": ["The gradients are for atoms at rest. Vzz is the tensor's principal value of largest size. A coupling is the size of eQVzz/h, for the isotope's tabulated quadrupole moment Q (Stone, IAEA, INDC(NDS)-0833, 2021, and for Bi arXiv:2503.19488). The gradients are calculated with harder PAW data than usual, which can change the gradients at elements other than Bi by about a tenth.", "Spin–orbit coupling is left out, which can move the gradients at and beside Bi. In our tests it moved some heavy elements' by next to nothing, and Bi's in Bi₂Se₃ by over half."], "caution": "Some of these results are doubtful; see the notes after them.", "values": {"sites": {"Y": {"Vzz_1e21_V_per_m2": -2.33, "asymmetry": 0.0}, "Bi": {"Vzz_1e21_V_per_m2": -82.1, "asymmetry": 0.8, "Vzz_axis": "along c", "isotope": "209Bi", "quadrupole_coupling_size_MHz": 837, "highest_NQR_line_MHz": 132}}}, "structure": {"cell": {"a": 6.616, "c": 8.554}, "sites": [["Y", "4a", 0, 0, 0.25], ["Bi", "8h", 0.1677, 0.6677, 0]], "relaxed_in": "r²SCAN+rVV10", "starting_structure": "a calculated one from the Alexandria database"}, "ground_state": {"method": "r²SCAN+rVV10", "program": "dft", "energy_above_hull_meV_per_atom": 112, "magnetic_order": "none"}, "notes_on_the_results": {"notes": ["By Löwdin's projections, Bi's p orbital along the axis of Vzz holds 1.43 electrons, and the two across it 1.03 each on average. These counts move charge from anions to cations, so they compare only between sites with like neighbours, and to about 0.03 electron. In our tests such counts followed large changes of a gradient, but not always those of about 10%.", "At Y, a coarser mesh of k-points may change the gradient by up to a quarter, or by 0.04 × 10²¹ V/m² where it is small.", "Where the asymmetry is near 1, Vzz's sign and axis say little.", "The remaining notes are on the crystal's structure and ground state.", "Another structure of this formula, one from Alexandria in space group Pnma, lies 32 meV per atom below the crystal.", "Spin–orbit coupling takes the ground state's density of states at the Fermi level from 0.39 to 0.49 per eV per atom."]}, "run_times": {"this_property": ["r²SCAN+rVV10 single point with electric field gradients (6 atoms, 13×13×13 k-mesh, 800 eV cutoff): 38 s on 16 vCPUs (Intel Xeon).", "r²SCAN+rVV10 single point with electric field gradients (6 atoms, 10×10×10 k-mesh, 800 eV cutoff): 53 s on 4 vCPUs (Intel Xeon).", "r²SCAN+rVV10 single point (6 atoms, 8×8×8 k-mesh): 22 s on 4 vCPUs (Intel Xeon).", "Together these used 15 vCPU-minutes."]}}